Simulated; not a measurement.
{"formula": "Sr2GaSbO6", "space_group": "I4/m", "property": "vacancy", "of": {"defect": "O vacancy", "site": ["O", "8h", 0.2151, 0.2847, 0], "charge": 0}, "method": {"name": "r²SCAN supercell, relaxed in a fixed cell", "program": "dft", "known_error": "In 25 pure metals the vacancy's energy was 0.3 eV from the measured one on average and up to 1.1 eV off, and O's in twelve oxides 0.8 eV and up to 1.9; no alloy or metallic compound was checked, and of magnetic compounds only two oxides, whose O vacancies were 0.3 and 0.9 eV too high."}, "notes": ["It is in a supercell of 80 atoms that repeats every 11.1 Å.", "In the compound the chemical potential of O is at most its element's, and wherever it is lower, the vacancy costs less by as much.", "Only the neutral defect was calculated, though in a crystal with a gap a charged one may cost less.", "An element's sites are numbered in the order in which the structure lists them.", "The values leave out spin–orbit coupling.", "The remaining notes are on the crystal's structure and ground state.", "The gap in r²SCAN is typically 20 to 30% too narrow, by our tests."], "structure": {"cell": {"a": 5.535, "c": 7.961}, "sites": [["Sr", "4d", 0, 0.5, 0.25], ["Ga", "2a", 0, 0, 0], ["Sb", "2b", 0, 0, 0.5], ["O", "4e", 0, 0, 0.2513], ["O", "8h", 0.2151, 0.2847, 0]], "relaxed_in": "r²SCAN", "starting_structure": "a calculated one from the Materials Project"}, "values": {"formation_energy_with_its_atom_put_in_its_element_eV": 3.95, "the_same_with_no_atom_moved_eV": 4.73, "element_as": "O₂ molecules", "change_of_net_moment_muB": 0.0}, "ground_state": {"method": "r²SCAN", "program": "dft", "energy_above_hull_meV_per_atom": 0, "magnetic_order": "none"}, "notes_on_the_results": {"notes": ["Of the sites that DFT relaxed, the cheapest is O2.", "Relaxing moves the nearest atoms: 1 Ga by 0.13 Å outwards; 1 Sb by 0.15 Å inwards.", "The crystal's gap in r²SCAN is 2.25 eV, and the vacancy leaves 2.0 electrons in it, about 1.1 eV above the valence band.", "A learned potential (PET-OMat) gave DFT its first guesses, and found no other low minimum by pushing the atoms around this vacancy. Also relaxed: O1, 0.05 eV higher (its largest move is O's 0.19 Å and its highest filled level lies about 1.2 eV above the valence band)."]}, "run_times": {"this_property": ["The learned potential PET-OMat, relaxations of a supercell with a vacancy (79 atoms, 2 defect positions): 1.8 min on 16 vCPUs (AMD EPYC).", "r²SCAN relaxation in a fixed cell, 3 runs (2×2×2 k-mesh): from 19 s (79 atoms, 6 steps) to 51 s (79 atoms, 5 steps) on 16 vCPUs (AMD EPYC), summing to 98 s.", "r²SCAN single point, 7 runs (79 atoms): from 19 s (16 k-points) to 32 s (2×2×2 k-mesh, spin-polarised) on 16 vCPUs (AMD EPYC), summing to 3.0 min.", "r²SCAN single point, 3 runs: from 7 s (10 atoms, 4×4×4 k-mesh) to 35 s (79 atoms, 2×2×2 k-mesh) on 4 vCPUs, summing to 50 s.", "Together these used 1.8 vCPU-hours.", "Its runs, timed or not, include those on the perfect crystal, but not any shared ones behind its element's energy."]}}